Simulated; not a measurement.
{"formula": "VCoRhGa", "space_group": "F-43m", "property": "plasma frequency and Fermi velocity", "method": {"name": "r²SCAN", "program": "The DFT code and BoltzTraP2 26.3.1", "known_error": "In our tests on 28 metals, its plasma frequencies missed the measured ones by 13% in the median and were mostly too high, most of all in the magnets Fe and FeSn, at 1.7 and 2.6 times the measured."}, "notes": ["BoltzTraP2 interpolated the bands from 328 irreducible k-points. The sums over the Fermi surface are at 300 K, without spin–orbit coupling. The plasma frequency is Drude's, unscreened. All electrons are taken to have one mean free path λ, which isn't calculated. Correlations that make electrons heavier are left out.", "These are the figures of the magnetic order that is given, and can change much with that order.", "The remaining notes are on the crystal's structure and ground state.", "r²SCAN puts the magnetic metals Cr, Fe and Co too low in energy beside many of their compounds, so one that has been made can seem unstable, most of all where that element is among its competing phases.", "r²SCAN can give a metal moments that are too large, or that the real one lacks, and can choose the wrong order."], "caution": "Some of these results are doubtful; see the notes after them.", "values": {"plasma_frequency_eV": 0.84, "rms_fermi_velocity_1e5_m_per_s": 1.69, "resistivity_times_mean_free_path_1e-16_ohm_m2": 137, "spin_polarisation_of_current_percent": 100}, "structure": {"cell": {"a": 5.903}, "sites": [["V", "4a", 0, 0, 0], ["Co", "4c", 0.25, 0.25, 0.25], ["Rh", "4d", 0.75, 0.75, 0.75], ["Ga", "4b", 0.5, 0.5, 0.5]], "relaxed_in": "r²SCAN", "starting_structure": "a calculated one from the Alexandria database"}, "ground_state": {"method": "r²SCAN", "program": "dft", "energy_above_hull_meV_per_atom": 12, "magnetic_order": "ferromagnetic"}, "notes_on_the_results": {"notes": ["The mean plasma frequency is 0.84 eV for the majority spin and 0.03 eV for the minority spin, which add in squares. In these sums the two spins have 0.12 and 0.00 states per eV and atom. With one relaxation time, the current's spin polarisation is 100%, in favour of the majority spin.", "In this method it has few carriers, whose number rests on a slight overlap of the bands, so these figures are only rough.", "The remaining notes are on the crystal's structure and ground state.", "The crystal's relaxation moved far from the starting structure.", "The crystal's relaxation began in space group I-4m2 with 4 atoms in the primitive cell, and ended within 0.03 Å of the higher symmetry of space group F-43m."]}, "run_times": {"this_property": ["r²SCAN single point with band energies, 5 runs (4 atoms, 16×16×16 k-mesh, spin-polarised): from 24 s (bands at 56 k-points) to 41 s (bands at 320 k-points) on 4 vCPUs (AMD EPYC), summing to 2.9 min.", "BoltzTraP2, band interpolation and Boltzmann transport, 3 runs (4 atoms, 8 bands): from 7 s (56 irreducible k-points) to 9 s (328 irreducible k-points) on 4 vCPUs (AMD EPYC), summing to 24 s.", "Together these used 13 vCPU-minutes."]}}